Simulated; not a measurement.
{"formula": "C12H12Br3N2Sb", "space_group": "P-1", "property": "spin–orbit splittings at the band edges", "method": {"name": "r²SCAN with spin–orbit coupling", "program": "dft", "known_error": "In our tests on 11 semiconductors with no atom heavier than tellurium, r²SCAN's split-off energies were typically 5% under the measured ones (in Carrier and Wei, arXiv:cond-mat/0403409), while its gaps are usually too narrow, and its spin splittings have had only one test against measurement (Sakano et al., arXiv:1205.3005)."}, "notes": ["The bands, and so the gap, were made self-consistent with spin–orbit coupling, with no atom moved.", "The crystal has an inversion, which with time reversal keeps every level twofold, so no band's spins are split.", "Coordinates of k are in the reciprocal axes of the conventional cell.", "The remaining notes are on the crystal's structure and ground state.", "The gap in r²SCAN+rVV10 is typically 20 to 30% too narrow, by our tests."], "values": {"r²SCAN_gap_without_the_coupling_eV": 2.68, "r²SCAN_gap_with_the_coupling_eV": 2.65, "valence_top_at": "zone-boundary point k = (0.5, 0.5, 0)", "conduction_bottom_at": "zone-boundary point k = (0.5, 0.5, 0)", "valence_spin_splitting_meV": 0, "valence_spin_splitting_coefficient_α_eV_Å": 0, "conduction_spin_splitting_meV": 0, "conduction_spin_splitting_coefficient_α_eV_Å": 0}, "structure": {"cell": {"a": 8.821, "b": 9.443, "c": 10.372, "alpha": 68.94, "beta": 70.04, "gamma": 79.62}, "sites": [["N", "2i", 0.1111, 0.1257, 0.2132], ["N", "2i", 0.2481, 0.243, 0.7341], ["H", "2i", 0.0328, 0.6894, 0.8691], ["H", "2i", 0.1014, 0.4294, 0.6594], ["H", "2i", 0.149, 0.5018, 0.1026], ["H", "2i", 0.2652, 0.9538, 0.2973], ["H", "2i", 0.2889, 0.6183, 0.6212], ["H", "2i", 0.2915, 0.491, 0.3693], ["H", "2i", 0.4062, 0.0694, 0.8105], ["H", "2i", 0.4134, 0.5498, 0.1039], ["H", "2i", 0.392, 0.7562, 0.2226], ["H", "2i", 0.4351, 0.3349, 0.3998], ["H", "2i", 0.4603, 0.1287, 0.2729], ["H", "2i", 0.4412, 0.6055, 0.8678], ["C", "2i", 0.0785, 0.2759, 0.1601], ["C", "2i", 0.18, 0.3809, 0.1444], ["C", "2i", 0.2148, 0.3932, 0.6847], ["C", "2i", 0.2463, 0.0758, 0.2515], ["C", "2i", 0.3213, 0.33, 0.1845], ["C", "2i", 0.3203, 0.4976, 0.663], ["C", "2i", 0.3536, 0.1737, 0.2382], ["C", "2i", 0.3865, 0.1919, 0.7673], ["C", "2i", 0.4149, 0.4475, 0.3253], ["C", "2i", 0.4342, 0.436, 0.1758], ["C", "2i", 0.4669, 0.4459, 0.693], ["C", "2i", 0.4977, 0.2891, 0.7485], ["Sb", "2i", 0.0655, 0.051, 0.7736], ["Br", "2i", 0.0252, 0.7514, 0.4424], ["Br", "2i", 0.203, 0.8176, 0.021], ["Br", "2i", 0.2965, 0.9269, 0.6016]], "relaxed_in": "r²SCAN+rVV10", "starting_structure": "a measured one from the Crystallography Open Database"}, "ground_state": {"method": "r²SCAN+rVV10", "program": "dft", "energy_above_hull_meV_per_atom": 186, "magnetic_order": "none"}, "notes_on_the_results": {"notes": ["Without the coupling, neither edge is a threefold level that lies clear of the other bands, so no split-off energy is given."]}, "run_times": {"this_property": ["r²SCAN single point, 2 runs (60 atoms): 10 s (12 k-points) and 24 s (60 k-points) on 16 vCPUs (AMD EPYC).", "r²SCAN single point with band energies, 2 runs (60 atoms, 12 k-points): 22 s (bands at 38 k-points) and 29 s (bands at 69 k-points) on 16 vCPUs (AMD EPYC).", "r²SCAN+SOC single point with band energies (60 atoms, 12 k-points, with a search for the band edges over many further k-points): 41 s on 16 vCPUs (AMD EPYC).", "Together these used 34 vCPU-minutes."]}}